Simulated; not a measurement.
{"formula": "AlSnS2", "space_group": "P3m1", "property": "Mössbauer parameters", "of": {"nucleus": "119Sn"}, "method": {"name": "r²SCAN+rVV10", "program": "dft", "known_error": "In our tests its isomer shifts missed 27 measured ones by 0.12 mm/s on average, and its splittings were typically a quarter off, and too large for tin(II)."}, "notes": ["The parameters are for atoms at rest. Velocities are for the γ ray of 23.87 keV. The splitting has the sign of eQVzz, for the excited level's tabulated quadrupole moment Q of −132 mb (Stone, IAEA, INDC(NDS)-0833, 2021).", "The isomer shift is against CaSnO₃ or SnO₂, from the density at the nucleus by a straight line that is fitted to the measured shifts of 27 sites. How well it ranks similar crystals hasn't been tested.", "Spin–orbit coupling is left out, which can move the gradients at and beside Sn. In our tests it moved some heavy elements' by next to nothing, and Bi's in Bi₂Se₃ by over half."], "structure": {"cell": {"a": 3.46, "c": 7.983}, "sites": [["Al", "1a", 0, 0, 0], ["Sn", "1b", "1/3", "2/3", 0.4933], ["S", "1b", "1/3", "2/3", 0.1724], ["S", "1c", "2/3", "1/3", 0.8415]], "relaxed_in": "r²SCAN+rVV10", "starting_structure": "a calculated one from the Alexandria database"}, "values": {"sites": {"Sn": {"isomer_shift_mm_per_s": 3.1, "quadrupole_splitting_mm_per_s": -0.02}}}, "ground_state": {"method": "r²SCAN+rVV10", "program": "dft", "energy_above_hull_meV_per_atom": 79, "magnetic_order": "none"}, "notes_on_the_results": {"notes": ["At Sn, a coarser mesh of k-points changes the quadrupole splitting by 0.01 mm/s.", "So its gradient, in 10²¹ V/m², isn't given as a value: Vzz = +0.193 along c (towards a neighbouring S) and η = 0.", "By Löwdin's projections, Sn's valence shell holds 1.73 s and 1.95 p electrons, of which the p orbital along the axis of Vzz holds 0.58 electrons, and the two across it 0.69 each on average. These counts move charge from anions to cations, so they compare only between sites with like neighbours, and to about 0.03 electron. In our tests an imbalance of under 0.2 electron followed the gradient poorly. In a few test crystals an s electron was worth about +3.6 mm/s of shift, and a p electron −0.4."]}, "run_times": {"this_property": ["r²SCAN+rVV10 single point with electric field gradients, 2 runs (4 atoms): 10 s (6,336 k-points) and 22 s (14,336 k-points) on 16 vCPUs.", "r²SCAN+rVV10 single point (4 atoms, 3,087 k-points): 32 s on 4 vCPUs (Intel Xeon).", "Together these used 11 vCPU-minutes."]}}